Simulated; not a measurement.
{"formula": "NaInSn2Br8", "space_group": "P2/m", "property": "relaxed structure and formation energy", "method": {"name": "r²SCAN+rVV10", "program": "dft"}, "notes": ["A learned potential took the relaxation's first steps, and DFT finished it. No distortion of lower symmetry was looked for, except any that an order of spins or orbitals brings, so the crystal may be unstable against one.", "The values with spin–orbit coupling rest on a further run, with no atom moved. All the others leave it out.", "The hull is built from a list of measured and predicted phases of these elements, in the same method. Most of those were relaxed by a learned potential and then loosely by DFT, which in a few left the potential's cell as it was.", "A label such as Br1 counts that element's sites, in the structure's order.", "The formation energy is relative to bcc Na, fcc In, grey Sn and solid Br₂.", "Our list of phases has no other structure of this formula, so none was compared.", "The gap of a halide in r²SCAN+rVV10 is typically 25 to 35% too narrow, by our tests."], "values": {"formation_energy_eV_per_atom": -1.003, "energy_above_hull_meV_per_atom": 48, "cohesive_energy_eV_per_atom": 2.88, "band_gap_eV": 1.67, "gap_is_direct": false, "least_direct_gap_eV": 1.81, "density_g_per_cm3": 4.39, "volume_Å3_per_atom": 32.01, "magnetic_order": "none", "formation_energy_with_spin_orbit_eV_per_atom": -0.996, "band_gap_with_spin_orbit_eV": 1.66, "least_direct_gap_with_spin_orbit_eV": 1.8, "dimensions_of_bonding": 3, "is_polar": false, "nearest_neighbours_Å": {"In–Br": 2.67, "Sn–Br": 2.84, "Na–Br": 2.88}, "neighbours": {"Na": "6 Br (4 at 2.88 and 2 at 3.06 Å) [NaBr₆ octahedron, angles 81 to 99°]", "In": "6 Br (2 at 2.67 and 4 at 2.71 Å) [InBr₆ octahedron]", "Sn": "6 Br (2 at 2.84, 2 at 2.99 and 2 at 3.10 Å) [SnBr₆ octahedron, angles 84 to 97°]", "Br1": "2 Sn at 2.84 Å and 1 Na at 3.06 Å", "Br2": "1 In at 2.67 Å and 2 Sn at 3.10 Å", "Br3": "1 In at 2.71 Å, 1 Na at 2.88 Å and 1 Sn at 2.99 Å"}, "lowest_mixture_of_other_formulas": [{"formula": "SnBr2", "space_group": "Pnma", "share_of_atoms": 0.5, "formation_energy_eV_per_atom": -0.832, "structure_is_from": "the Materials Project"}, {"formula": "InBr3", "space_group": "C2/m", "share_of_atoms": 0.333, "formation_energy_eV_per_atom": -1.007, "structure_is_from": "the Materials Project"}, {"formula": "NaBr", "space_group": "Fm-3m", "share_of_atoms": 0.167, "formation_energy_eV_per_atom": -1.8, "structure_is_from": "the Materials Project"}], "energy_above_that_mixture_meV_per_atom": 48}, "structure": {"cell": {"a": 6.574, "b": 8.296, "c": 7.046, "beta": 91.79}, "sites": [["Na", "1a", 0, 0, 0], ["In", "1b", 0, 0.5, 0], ["Sn", "2l", 0.5, 0.2532, 0.5], ["Br", "2m", 0.2627, 0, 0.6491], ["Br", "2n", 0.2097, 0.5, 0.6818], ["Br", "4o", 0.2452, 0.2635, 0.1421]], "relaxed_in": "r²SCAN+rVV10", "before_relaxation": {"source": "a calculated one from the Alexandria database", "space_group": "P2/m", "cell": {"a": 6.722, "b": 8.605, "c": 7.109, "beta": 91.58}, "sites": [["Na", "1a", 0, 0, 0], ["In", "1b", 0, 0.5, 0], ["Sn", "2l", 0.5, 0.2514, 0.5], ["Br", "2m", 0.2732, 0, 0.6544], ["Br", "2n", 0.2246, 0.5, 0.684], ["Br", "4o", 0.234, 0.2675, 0.1488]]}}, "notes_on_the_results": {"notes": ["Through its 6 Br, Na shares edges with 2 In, and corners with 8 Sn. Through its 6 Br, In shares edges with 2 Na, and corners with 8 Sn. Through its 6 Br, Sn shares edges with 2 Sn, and corners with 4 Na and 4 In.", "No moments survive from a start with parallel spins.", "The band gap is indirect, from the zone-boundary point k = (0.5, 0, 0) to a point near k = (0.35, 0, 0.42). The least direct gap lies at the zone-boundary point k = (0.5, 0, 0). Here k is in the reciprocal axes of the conventional cell."], "on_the_method": {"known_error": "On compounds with a large volume per atom in our tests, it missed measured formation enthalpies by 0.06 eV per atom and volumes by 1.7% on average. Its competing phases and elements may have used any of our builds. Put on one zero, their energies agreed within 0.13 meV per atom in nine of ten, but about one magnetic run in fifty ended in another state."}}, "run_times": {"relaxation_and_ground_state": ["The learned potential PET-MAD, first guess at the structure, which DFT may not use (12 atoms): 12 s on 4 vCPUs (Intel Xeon).", "r²SCAN+rVV10 single point, 2 runs (12 atoms): 10 s (16 k-points) and 22 s (24 k-points, spin-polarised) on 4 vCPUs (Intel Xeon).", "r²SCAN+rVV10 single point (12 atoms, 96 k-points): 4 s on 16 vCPUs (AMD EPYC).", "r²SCAN+rVV10 relaxation (12 atoms, 24 k-points, 6 steps): 19 s on 16 vCPUs (Intel Xeon).", "r²SCAN+rVV10 single point with band energies, 2 runs (12 atoms, 36 k-points): 5 s (bands at 74 k-points) and 12 s (bands at 42 k-points) on 16 vCPUs.", "r²SCAN+rVV10 single point with band energies, 2 runs (12 atoms, 36 k-points, bands at 11 k-points): 16 to 24 s each on 4 vCPUs (Intel Xeon).", "r²SCAN+rVV10+SOC single point with band energies (12 atoms, 16 k-points, bands at 15 k-points): 10 s on 16 vCPUs (Intel Xeon).", "Together these used 19 vCPU-minutes."]}}